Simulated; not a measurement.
{"formula": "CsLiCoBr4", "space_group": "P2_1/m", "property": "relaxed structure and formation energy", "method": {"name": "r²SCAN+U+rVV10 (U = 2.3 eV on Co)", "program": "dft", "known_error": "On oxides and halides with a U in our tests, it missed measured formation enthalpies by 0.03 eV per atom and volumes by 2% on average. Its competing phases and elements may have used any of our builds. Put on one zero, their energies agreed within 0.13 meV per atom in nine of ten, but about one magnetic run in fifty ended in another state."}, "notes": ["A learned potential took the relaxation's first steps, and DFT finished it. No distortion of lower symmetry was looked for, except any that an order of spins or orbitals brings, so the crystal may be unstable against one.", "The hull is built from a list of measured and predicted phases of these elements, in the same method. Most of those were relaxed by a learned potential and then loosely by DFT, which in a few left the potential's cell as it was.", "The energies of the metals with a U, and of O₂, F₂ and Cl₂, each have a shift that is fitted to measured formation enthalpies.", "A label such as Br1 counts that element's sites, in the structure's order.", "The formation energy is relative to bcc Cs, bcc Li, Co's fitted energy and solid Br₂.", "Our list of phases has no other structure of this formula, so none was compared.", "Its gap is called direct or indirect in the zone of the magnetic cell, which is twice as large as the crystal's primitive cell and folds its bands.", "In our tests on five chlorides and bromides, the gap in r²SCAN with a U was up to 1.5 eV too narrow.", "r²SCAN+U+rVV10 can choose the wrong magnetic order, or give one to a crystal that really has none."], "caution": "Some of these results are doubtful; see the notes after them.", "structure": {"cell": {"a": 6.184, "b": 7.445, "c": 9.725, "beta": 106.35}, "sites": [["Cs", "2e", 0.2255, 0.25, 0.396], ["Li", "2e", 0.6224, 0.25, 1.0004], ["Co", "2e", 0.1279, 0.25, 0.8005], ["Br", "2e", 0.0331, 0.25, 1.0216], ["Br", "2e", 0.8105, 0.25, 0.5921], ["Br", "4f", 0.3811, 0.0015, 0.7963]], "relaxed_in": "r²SCAN+U+rVV10 (U = 2.3 eV on Co)", "before_relaxation": {"source": "a calculated one from the Alexandria database", "space_group": "P2_1/m", "cell": {"a": 6.33, "b": 7.611, "c": 10.224, "beta": 107.48}, "sites": [["Cs", "2e", 0.2135, 0.25, 0.3707], ["Li", "2e", 0.6099, 0.25, 0.9887], ["Co", "2e", 0.124, 0.25, 0.7938], ["Br", "2e", 0.0124, 0.25, 0.9954], ["Br", "2e", 0.8258, 0.25, 0.5852], ["Br", "4f", 0.37, 0.0031, 0.8052]]}}, "values": {"formation_energy_eV_per_atom": -1.365, "energy_above_hull_meV_per_atom": 43, "band_gap_eV": 2.74, "gap_is_direct": true, "least_direct_gap_eV": 2.74, "density_g_per_cm3": 4.01, "volume_Å3_per_atom": 30.69, "magnetic_order": "antiferromagnetic", "kind_of_order_is_decided_in_this_method": true, "net_moment_μB_per_formula_unit": 0.0, "dimensions_of_bonding": 3, "is_polar": false, "nearest_neighbours_Å": {"Co–Br": 2.38, "Li–Br": 2.49, "Cs–Br": 3.5}, "neighbours": {"Cs": "11 Br at 3.50 to 4.17 Å and 1 Co at 4.14 Å", "Li": "5 Br (1 at 2.49, 2 at 2.73 and 2 at 2.81 Å) [LiBr₅ square pyramid]", "Co": "4 Br (1 at 2.38, 1 at 2.39 and 2 at 2.43 Å) [CoBr₄ tetrahedron, angles 99 to 114°]", "Br1": "1 Co at 2.38 Å, 1 Li at 2.49 Å and 1 Cs at 3.50 Å", "Br2": "1 Co at 2.39 Å and 4 Cs (1 at 3.58, 1 at 3.60 and 2 at 3.73 Å)", "Br3": "1 Co at 2.43 Å, 2 Li at 2.73 and 2.81 Å and 3 Cs (1 at 3.93, 1 at 4.14 and 1 at 4.17 Å)"}, "shortest_distances_of_other_pairs_Å": {"Li–Co": 3.13}, "lowest_mixture_of_other_formulas": [{"formula": "CsCoBr3", "space_group": "P6_3/mmc", "share_of_atoms": 0.714, "formation_energy_eV_per_atom": -1.277, "structure_is_by_analogy": true}, {"formula": "LiBr", "space_group": "Fm-3m", "share_of_atoms": 0.286, "formation_energy_eV_per_atom": -1.736, "structure_is_from": "the Materials Project"}], "energy_above_that_mixture_meV_per_atom": 43}, "notes_on_the_results": {"notes": ["Through its 5 Br, Li shares edges with 2 Li and 1 Co, and corners with 3 Co. Through its 4 Br, Co shares an edge with 1 Li, and corners with 3 Li. That count leaves out Cs.", "Occupations of the d shells' natural orbitals, out of 1 for each spin, with U = 2.3 eV on Co: Co, majority 1.00 × 5 and minority 0.99 × 2, 0.13, 0.12, 0.11.", "The electrons with a U may settle in several states, and this is the lowest that a search found in this cell."]}, "run_times": {"relaxation_and_ground_state": ["The learned potential PET-OMat, first guess at the structure, which DFT may not use (14 atoms): 8 s on 4 vCPUs (Intel Xeon).", "r²SCAN+U+rVV10 single point, 8 runs (14 atoms): from 16 s (16 k-points, light settings) to 42 s (16 k-points, spin-polarised, light settings) on 4 vCPUs (Intel Xeon), summing to 4.2 min.", "r²SCAN+U+rVV10 single point, 13 runs (spin-polarised): from 9 s (28 atoms, 9 k-points, light settings) to 42 s (28 atoms, 48 k-points) on 16 vCPUs (Intel Xeon), summing to 4.1 min.", "r²SCAN+U+rVV10 search for the lowest filling of the orbitals, 2 runs (spin-polarised, light settings): 92 s (28 atoms, 3 k-points) and 2.9 min (14 atoms, 6 k-points) on 4 vCPUs (Intel Xeon).", "r²SCAN+U+rVV10 relaxation (14 atoms, 24 k-points, spin-polarised, 7 steps): 41 s on 16 vCPUs (Intel Xeon).", "r²SCAN+U+rVV10 single point with band energies, 2 runs (28 atoms, 48 k-points, spin-polarised): 2.3 min (bands at 94 k-points) and 2.4 min (bands at 74 k-points) on 16 vCPUs (Intel Xeon).", "Together these used 3.1 vCPU-hours."]}}